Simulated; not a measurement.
{"formula": "Ba6SbP2I3", "space_group": "C2/m", "property": "electric field gradients and quadrupole couplings", "method": {"name": "r²SCAN+rVV10", "program": "dft", "known_error": "In our tests on 74 crystals, 83 quadrupole couplings of various elements lay typically 10% from the measured ones, and within 25% four times in five, though small ones can be far off."}, "notes": ["The gradients are for atoms at rest. Vzz is the tensor's principal value of largest size. A coupling is the size of eQVzz/h, for the isotope's tabulated quadrupole moment Q (Stone, IAEA, INDC(NDS)-0833, 2021). A site's number counts its element's sites in the structure's order.", "Spin–orbit coupling is left out, which can move the gradients at and beside Sb and I. In our tests it moved some heavy elements' by next to nothing, and Bi's in Bi₂Se₃ by over half.", "The remaining notes are on the crystal's structure and ground state.", "The gap in r²SCAN+rVV10 is typically 20 to 30% too narrow, by our tests."], "caution": "Some of these results are doubtful; see the notes after them.", "structure": {"cell": {"a": 8.37, "b": 14.497, "c": 8.704, "beta": 108.75}, "sites": [["Ba", "4i", 0.2815, 0, 0.7947], ["Ba", "8j", 0.2441, 0.1752, 0.2064], ["Sb", "2a", 0, 0, 0], ["P", "4g", 0, 0.333, 0], ["I", "2d", 0, 0.5, 0.5], ["I", "4h", 0, 0.1624, 0.5]], "relaxed_in": "r²SCAN+rVV10", "starting_structure": "a calculated one from the Alexandria database"}, "values": {"sites": {"Ba1": {"Vzz_1e21_V_per_m2": 3.32, "asymmetry": 0.31, "isotope": "137Ba", "quadrupole_coupling_size_MHz": 19.0, "highest_NQR_line_MHz": 9.63}, "Ba2": {"Vzz_1e21_V_per_m2": 3.62, "asymmetry": 0.27, "isotope": "137Ba", "quadrupole_coupling_size_MHz": 20.7, "highest_NQR_line_MHz": 10.5}, "Sb": {"Vzz_1e21_V_per_m2": 4.76, "asymmetry": 0.04, "isotope": "121Sb", "quadrupole_coupling_size_MHz": 62.5, "highest_NQR_line_MHz": 18.7}, "P": {"Vzz_1e21_V_per_m2": 1.2, "asymmetry": 0.03}, "I1": {"Vzz_1e21_V_per_m2": -2.58, "asymmetry": 0.98, "isotope": "127I", "quadrupole_coupling_size_MHz": 42.9, "highest_NQR_line_MHz": 11.4}, "I2": {"Vzz_1e21_V_per_m2": 1.45, "asymmetry": 0.19, "Vzz_axis": "at 59° to its shortest bond (to Ba)", "isotope": "127I", "quadrupole_coupling_size_MHz": 24.2, "highest_NQR_line_MHz": 7.2}}}, "ground_state": {"method": "r²SCAN+rVV10", "program": "dft", "energy_above_hull_meV_per_atom": 6, "magnetic_order": "none"}, "notes_on_the_results": {"notes": ["By Löwdin's projections, I1's p orbital along the axis of Vzz holds 1.80 electrons, and the two across it 1.78 each on average; I2's p orbital along the axis of Vzz holds 1.79 electrons, and the two across it 1.78 each on average. These counts move charge from anions to cations, so they compare only between sites with like neighbours, and to about 0.03 electron. In our tests an imbalance of under 0.2 electron followed the gradient poorly.", "Where the asymmetry is near 1, Vzz's sign and axis say little."]}, "run_times": {"this_property": ["r²SCAN+rVV10 single point with electric field gradients (12 atoms, 84 k-points): 12 s on 16 vCPUs (Intel Xeon).", "r²SCAN+rVV10 single point (12 atoms, 84 k-points): 21 s on 16 vCPUs (Intel Xeon).", "Together these used 8.8 vCPU-minutes."]}}